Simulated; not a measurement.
{"formula": "In2Ge2O7", "space_group": "Fd-3m", "property": "point defect", "of": {"defect": "Al on Ge's site"}, "method": {"name": "r²SCAN supercell at one k-point, searched from several starting structures in PBEsol, relaxed in VASP, given its energies by single points in our DFT code, corrected for its size, and set against HSE06's band edges", "program": "VASP 6.6.1 for the supercells' structures, with our DFT code for their energies, our DFT code for the band edges and the permittivity, and pydefect 0.10.1 for the correction", "known_error": "Twenty-four acceptors' levels were 0.26 eV from measured ones on average, and mostly too deep; formation energies were 0.5 eV off for Schottky and Frenkel pairs, nearly all in halides, and a like calculation of neutral oxygen vacancies was 0.8 eV off. All those tests but the oxygen vacancies' had VASP's energies for the supercells, and not our DFT code's. The cells weren't relaxed again in our DFT code, which would usually change the energies only slightly."}, "notes": ["The remaining notes are on the crystal's structure and ground state.", "The gap of an oxide of Zn, Cd, In or tetravalent Sn in r²SCAN is often half the real one."], "structure": {"origin_choice": 2, "cell": {"a": 9.738}, "sites": [["In", "16c", 0, 0, 0], ["Ge", "16d", 0.5, 0.5, 0.5], ["O", "8a", 0.125, 0.125, 0.125], ["O", "48f", 0.4214, 0.125, 0.125]], "relaxed_in": "r²SCAN", "starting_structure": "a calculated one from the Materials Project"}, "values": {"host_band_gap_eV": 3.09, "stable_charges": null, "transition_levels": [{"charges": "+1/-1", "above_valence_band_eV": null, "below_conduction_band_eV": null}], "formation_energy_with_fermi_level_at_valence_band_top_eV": {"+3": null, "+2": null, "+1": null, "0": 1.92, "-1": 2.85}, "formation_energy_with_fermi_level_in_mid_gap_eV": 1.31, "growth_for_these_energies": {"favours_the_defect": "most", "chemical_potentials_from_elements_at_0_K_eV": {"Al": -6.65, "Ge": -3.3}, "in_equilibrium_with": ["O₂ gas at 1000 K and 1 bar", "solid In₂O₃ from the Materials Project", "solid Al₂GeO₅ (structure by analogy)"]}}, "ground_state": {"method": "r²SCAN", "program": "our DFT code", "energy_above_hull_meV_per_atom": 0, "magnetic_order": "none"}, "notes_on_the_results": {"notes": ["Charges from +3 to −1 were calculated, in a supercell of 88 atoms whose images lie 9.7 Å apart. There, at one mean-value k-point, away from Γ, VASP relaxed 15 defect structures with PBEsol, and then, with r²SCAN, the best at each charge that the defect held. A relaxation stops, often at its first step in the second functional, once it is predicted to gain under 4 meV more in the first or 8 meV in the second, and that gain is counted. One that runs out of steps may have up to 50 meV left. The size correction (after Kumagai and Oba) uses a static permittivity of 19.8.", "Aligned by the mean electrostatic potential, HSE06's valence-band top lies 0.80 eV below r²SCAN's, and its conduction-band bottom 0.21 eV above r²SCAN's, whose gap is 2.07 eV with the supercell's settings. Unless it is said below, a deep level stays put while those edges move, so its depth changes by that edge's shift.", "The formation energies and levels are from single points in our DFT code with r²SCAN, at the same k-point, on the structures that VASP relaxed: the perfect cell's and the defect's at charges of +3, +2, +1, 0 and −1, and also as the trapped hole distorts it. The elements' energies are our DFT code's too, as the chemical potentials are. The structures, the spins, the orbitals that decide which states count and the relaxation that follows a capture are VASP's. So are r²SCAN's own gap and band edges above.", "At a charge of −1, it has 6 O at 1.89 Å, where Ge had 6 O at 1.88 Å. At a charge of +1, it has 6 O at 1.79 to 1.92 Å, where Ge had 6 O at 1.88 Å, and lies 0.3 Å off the site, and one O atom has moved 1.2 Å off its site, and two O have formed a bond of 1.52 Å.", "The following capture's numbers are only for information, and aren't settled, since its level may in truth be shallow. At a charge of 0 the defect can capture an electron from the conduction-band bottom, which frees 2.15 eV. The atoms then move, by 1.4 amu^½ Å in mass-weighted distance, and give 0.55 eV to phonons, so the emission peaks at 1.61 eV. Of that relaxation, 0.36 eV is the correction for the cell's size, mostly for the ions' polarisation beyond it. The motion and its forces are only those within the cell. By the forces that set off that motion, the phonons' mean energy is 64 meV, and so the Huang–Rhys factor is 8.5. That makes the band 0.44 eV wide at half its height in the cold, and 0.48 eV at 300 K. The two states' parabolas cross 1.2 eV up, which is the classical barrier to capture without light. Any error in HSE06's gap passes into these energies. This capture is at the level (0/−1), 0.93 eV above the valence-band top and 2.15 eV below the conduction-band bottom. That isn't among the levels above, since the state at a charge of 0 misses being stable by 0.03 eV where it comes nearest. In that state, with one unpaired electron and 65% of the atoms' spin on six O, it has 6 O at 1.88 Å, where Ge had 6 O at 1.88 Å.", "O₂ is taken as no richer than at 1000 K and 1 bar, and all else is at 0 K. With the Fermi level less than 0.24 eV below the conduction-band bottom its energy is below zero, so it would form until it had pushed the Fermi level back.", "At a charge of +3 and +2, where it isn't stable, the last carriers may be the band's own, which only so small a cell holds near the defect. This Al has no valence electron left to give once the defect's charge is −1, so at +1 the further holes are on the host's atoms. Only the nearest neighbours are listed, so longer bonds may be left out. HSE06 often makes so wide a gap too narrow, by a few tenths of an eV or, in the widest, by over 2 eV, so levels may lie further from one edge or both than is given, and one just inside the true gap may be missed. The edges' error also passes into the formation energies of charged states, and of those with a shallow or localised carrier.", "With two or more holes, this defect may have a lower structure than the search found, since two O atoms can then bond, and not every pair was tried. So the values that this is likeliest to change aren't given, and the others are for the structures that were found."]}, "run_times": {"this_property": ["Our DFT code, r²SCAN single point, 8 runs: from 5 s (22 atoms, 4×4×4 k-mesh) to 2.8 min (88 atoms, 1 k-point, spin-polarised) on 4 vCPUs, summing to 13 min.", "Our DFT code, HSE06 single point with band energies (22 atoms, 4×4×4 k-mesh, bands at 1 k-point): 37 s on 16 vCPUs (AMD EPYC).", "Our DFT code, r²SCAN single point with band energies, 2 runs (22 atoms, 5×5×5 k-mesh): 7 s (bands at 4 k-points) and 29 s (bands at 14 k-points) on 4 vCPUs.", "Our DFT code, r²SCAN DFPT Γ-point phonons, permittivity and Born charges with their ground state (22 atoms, 4×4×4 k-mesh, further k-points of its own for the field's response): 2.2 min on 4 vCPUs (Intel Xeon).", "pydefect, finite-size charge corrections, 24 runs: 2 to 5 s each on 4 vCPUs (AMD EPYC), summing to 64 s.", "Its runs, timed or not, include those on the perfect crystal, and any on an element, but not those behind its hull of competing phases."]}}